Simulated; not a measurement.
{"formula": "HfZrC", "space_group": "C2/m", "property": "Bader charges", "method": {"name": "r²SCAN, with Bader's analysis of the density", "program": "our DFT code", "known_error": "In our tests on over 100 crystals, our DFT code's and VASP's mean charges of an element differed by 0.01 e in the median, and by about 0.3 e at most, in perchlorates, where our DFT code's match a calculation with all the electrons."}, "notes": ["A Bader charge is not an oxidation state: in a salt it's usually smaller, and in an alloy it also counts how the atoms share the space.", "Our own script averages the atoms' charges, and gives any maximum of the density on a bond between two like atoms of a non-metal or metalloid to those atoms.", "Electrons between the atoms, as in an electride, count as an atom's unless the density has a maximum there.", "The values leave out spin–orbit coupling."], "structure": {"cell": {"a": 10.795, "b": 3.311, "c": 5.738, "beta": 100.23}, "sites": [["Hf", "4i", 0.1162, 0, 0.3722], ["Zr", "4i", 0.3817, 0, 0.1271], ["C", "2a", 0, 0, 0], ["C", "2d", 0, 0.5, 0.5]], "relaxed_in": "r²SCAN", "starting_structure": "a calculated one from the Alexandria database"}, "values": {"mean_charges_e": {"Hf": 1.06, "Zr": 1.27, "C": -2.33}, "mean_basin_volumes_Å3": {"Hf": 18.8, "Zr": 16.8, "C": 14.8}}, "ground_state": {"method": "r²SCAN", "program": "our DFT code", "energy_above_hull_meV_per_atom": 41, "magnetic_order": "none"}, "run_times": {"this_property": ["Our DFT code, r²SCAN single point with Bader charges (6 atoms, 972 k-points): 33 s on 4 vCPUs (AMD EPYC)."]}}